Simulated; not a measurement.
{"formula": "MoSe2", "space_group": "R3m", "property": "band gap under pressure", "method": {"name": "r²SCAN+rVV10, from cells of slightly less and more volume with the shape and atoms relaxed, at 0 K", "program": "dft", "known_error": "In our tests of r²SCAN on nine mostly stiff crystals without moments, the gap's dE/d ln V was on average 1.0 eV from the measured one and its dE/dP 7 meV per GPa, though a soft crystal's error per GPa can be many times that."}, "notes": ["Its molecules, chains or layers are only weakly bound to one another, so the modulus, and any slope per GPa, is rough."], "caution": "Some of these results are doubtful; see the notes after them.", "structure": {"cell": {"a": 3.308, "c": 19.604}, "sites": [["Mo", "3a", 0, 0, 0], ["Se", "3a", 0, 0, 0.2489], ["Se", "3a", 0, 0, 0.4178]], "relaxed_in": "r²SCAN+rVV10", "starting_structure": "a calculated one from the Open Quantum Materials Database"}, "values": {"gap_slope_with_pressure_meV_per_GPa": -95.6, "gap_slope_with_log_volume_eV": 3.55, "least_direct_gap_slope_with_log_volume_eV": -0.89, "hydrostatic_bulk_modulus_GPa": 37.1}, "measured": ["Measured on MoSe2 (2H, P63/mmc): bulk modulus 45.7 GPa (high-pressure X-ray diffraction).", "Measured on MoSe2 (P63/mmc): bulk modulus 45.7 GPa."], "ground_state": {"method": "r²SCAN+rVV10", "program": "dft", "energy_above_hull_meV_per_atom": 0, "band_gap_eV": 1.0, "magnetic_order": "none"}, "notes_on_the_results": {"notes": ["With 2% less and more volume (steps of 0.02 in ln V), and the shape and atoms relaxed, the pressure changes by +0.83 and −0.65 GPa, which is a bulk modulus of 37.1 GPa. Each 1% of volume changes a by 0.11% and c by 0.79%.", "The r²SCAN+rVV10 gap changes by −73 meV when squeezed and by +69 meV when stretched, so dE/d ln V is 3.55 eV and dE/dP is −95.6 meV per GPa.", "The least direct gap changes by +17 meV when squeezed and by −18 meV when stretched, so its dE/d ln V is −0.89 eV and its dE/dP is 24.0 meV per GPa.", "A slope of under 1 eV in the volume is within the method's error, so even its sign is unsure.", "The remaining notes are on the crystal's structure and ground state.", "At its size, the gap in r²SCAN+rVV10 is typically 20 to 40% too narrow, by our tests, and can be under half the real one."]}, "run_times": {"this_property": ["r²SCAN+rVV10 relaxation in a fixed cell, 5 runs (3 atoms, 722 k-points): from 9 s (1 step) to 26 s (4 steps) on 4 vCPUs (AMD EPYC), summing to 82 s.", "r²SCAN+rVV10 single point with band energies, 3 runs (3 atoms): from 4 s to 10 s (both of those: 196 k-points, bands at 59 k-points) on 4 vCPUs (AMD EPYC), summing to 24 s.", "Together these used 7.1 vCPU-minutes."]}}